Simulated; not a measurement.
{"formula": "BiNbO4", "space_group": "Pnna", "property": "the electronic and static permittivities, Born charges and optical vibrations at Γ", "method": {"name": "the dielectric response, starting from the crystal as relaxed in r²SCAN+D3", "program": "our DFT code", "run_in": "r²SCAN+D3", "as_run": ["Our DFT code calculated the response to a field and the vibrations at Γ by perturbation theory in r²SCAN+D3, for the relaxed crystal."], "by_quantity": ["birefringence: r²SCAN+D3, of the electrons alone, at long wavelengths; in size", "refractive index: r²SCAN+D3, of the electrons alone, at long wavelengths"], "in_general": "Perturbation theory gives the electronic permittivity and, except in most magnets, the Born charges. Where it can't take the ground state's functional, another stands in. Harmonic vibrations give the ions' part. Against measurements, r²SCAN's electronic permittivity was typically 5% off (HSE06's 2%), at worst 31% high or 66% low, and the top frequency 3%. Across 120 crystals, r²SCAN's static permittivity was typically 4% off below 20, and 21% above. Our DFT code gives the electrons' response and force constants. A repeat uses VASP. Our own scripts take slopes where runs give only forces or Berry phases, impose symmetry and sum rules, find the modes, and apply Gonze and Lee's formulas."}, "notes": ["Our DFT code calculated the response to a field and the vibrations at Γ by perturbation theory in r²SCAN+D3, for the relaxed crystal."], "caution": "Some of these results are doubtful; see the notes after them.", "values": {"electronic_permittivity": 5.61, "static_permittivity": null, "refractive_index": 2.369, "birefringence": 0.09, "lowest_optical_vibration_at_Γ_in_cm⁻¹": -3, "highest_vibration_at_Γ_without_the_longitudinal_shift_in_cm⁻¹": 886, "highest_vibration_at_Γ_with_the_longitudinal_shift_in_cm⁻¹": 886}, "structure": {"cell": {"a": 5.682, "b": 11.671, "c": 4.992}, "sites": [["Bi", "4c", 0.25, 0, 0.222], ["Nb", "4d", 0.6527, 0.25, 0.25], ["O", "8e", 0.0828, 0.0987, 0.9157], ["O", "8e", 0.1401, 0.693, 0.0042]], "relaxed_in": "r²SCAN+D3", "starting_structure": "a measured one from the Crystallography Open Database"}, "notes_on_the_results": {"notes": ["Electronic permittivity ε∞, with the ions held: 5.43 along a, 5.86 along b and 5.55 along c, with a mean of 5.61. Well below the gap and above the vibrations, the mean gives a refractive index of 2.369, and the birefringence is 0.090.", "Born charges in e, as means over directions: Bi +4.51 (principal values +4.00, +4.23 and +5.30), Nb +7.26, O1 −2.91 (principal values −4.80, −2.87 and −1.05), O2 −2.98 (principal values −5.48, −2.20 and −1.26).", "The static permittivity is too unsure to count as a result. A polar vibration, at 3i cm⁻¹, is too near zero to tell whether the crystal would distort, since for such a vibration a real frequency under 22 cm⁻¹ can't be told from an imaginary one. From the electrons and the real vibrations alone, the static permittivity would be 22.8 along a, 77.0 along b and 29.6 along c, with a mean of 43.1.", "Optical vibrations at Γ, without the longitudinal shift, run from 3i to 886 cm⁻¹, and number 69. The lowest one's kinetic energy is 60% Bi and 39% O, and the highest one's 97% O. With the field that a long polar wave brings, the polar vibrations reach 793 cm⁻¹ at most, so the highest frequency is still the 886 of one that isn't polar.", "By site, the lowest vibration's kinetic energy is 60% Bi and 33% O2."], "on_the_method": {"caveats": ["The static permittivity is too unsure to count as a result. A polar vibration, at 3i cm⁻¹, is too near zero to tell whether the crystal would distort, since for such a vibration a real frequency under 22 cm⁻¹ can't be told from an imaginary one."]}}, "run_times": {"this_calculation": ["Our DFT code, r²SCAN+D3 DFPT Γ-point phonons, permittivity and Born charges with their ground state (24 atoms, 24 k-points, 24-point k-mesh for the density and further k-points of its own for the field's response): 2.5 min on 16 vCPUs (Intel Xeon).", "Our DFT code, r²SCAN+D3 DFPT Γ-point phonons with their ground state (24 atoms, 120 k-points): 2.6 min on 16 vCPUs (Intel Xeon).", "Together these used 82 vCPU-minutes."]}}